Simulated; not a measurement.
{"formula": "Ni2GaS3", "space_group": "Cc", "property": "relaxed structure and formation energy", "method": {"name": "r²SCAN", "program": "dft", "known_error": "On magnetic metals in our tests, it missed measured formation enthalpies by 0.08 eV per atom and volumes by 2% on average. Its competing phases and elements may have used any of our builds. Put on one zero, their energies agreed within 0.13 meV per atom in nine of ten, but about one magnetic run in fifty ended in another state."}, "notes": ["A learned potential took the relaxation's first steps, and DFT finished it. No distortion of lower symmetry was looked for, except any that an order of spins or orbitals brings, so the crystal may be unstable against one.", "The hull is built from a list of measured and predicted phases of these elements, in the same method. Most of those were relaxed by a learned potential and then loosely by DFT, which in a few left the potential's cell as it was.", "In our tests the cohesive energies of 22 transition metals missed by 0.4 eV per atom on average, and a compound carries its elements' errors in proportion.", "A label such as Ni1 counts that element's sites, in the structure's order.", "Our list of phases has no other structure of this formula, so none was compared.", "r²SCAN can give a metal moments that are too large, or that the real one lacks, and can choose the wrong order."], "caution": "Some of these results are doubtful; see the notes after them.", "values": {"formation_energy_eV_per_atom": -0.566, "energy_above_hull_meV_per_atom": 48, "cohesive_energy_eV_per_atom": 4.07, "band_gap_eV": 0.0, "states_at_fermi_level_per_eV_per_atom": 0.09, "unenhanced_sommerfeld_coefficient_mJ_per_K2_per_mol_of_atoms": 0.22, "density_g_per_cm3": 4.43, "volume_Å3_per_atom": 17.7, "magnetic_order": "antiferromagnetic", "kind_of_order_is_decided_in_this_method": true, "net_moment_μB_per_formula_unit": 0.0, "dimensions_of_bonding": 3, "is_polar": true, "nearest_neighbours_Å": {"Ni–S": 2.22, "Ga–S": 2.27}, "neighbours": {"Ni1": "4 S (2 at 2.23, 1 at 2.24 and 1 at 2.28 Å) [NiS₄ tetrahedron, angles 103 to 114°]", "Ni2": "4 S at 2.22 to 2.27 Å [NiS₄ tetrahedron, angles 104 to 118°]", "Ga": "4 S (2 at 2.27, 1 at 2.31 and 1 at 2.32 Å) [GaS₄ tetrahedron, angles 107 to 114°]", "S1": "2 Ni at 2.27 and 2.28 Å and 2 Ga at 2.31 and 2.32 Å", "S2": "3 Ni (1 at 2.23, 1 at 2.24 and 1 at 2.26 Å) and 1 Ga at 2.27 Å", "S3": "3 Ni (1 at 2.22, 1 at 2.23 and 1 at 2.24 Å) and 1 Ga at 2.27 Å"}, "shortest_distances_of_other_pairs_Å": {"Ni–Ni": 3.49, "Ni–Ga": 3.54, "Ga–Ga": 3.73}, "lowest_mixture_of_other_formulas": [{"formula": "NiGa2S4", "space_group": "P-3m1", "share_of_atoms": 0.583, "formation_energy_eV_per_atom": -0.744, "structure_is_from": "the Materials Project"}, {"formula": "Ni3S2", "space_group": "R32", "share_of_atoms": 0.417, "formation_energy_eV_per_atom": -0.432, "structure_is_from": "the Materials Project"}], "energy_above_that_mixture_meV_per_atom": 48}, "structure": {"cell": {"a": 6.444, "b": 11.017, "c": 6.396, "beta": 110.64}, "sites": [["Ni", "4a", 0.0186, 0.0814, 0.035], ["Ni", "4a", 0, 0.2407, 0.5], ["Ga", "4a", 0.024, 0.4131, 0.0195], ["S", "4a", 0.3941, 0.0878, 0.1319], ["S", "4a", 0.374, 0.2519, 0.6261], ["S", "4a", 0.4006, 0.4166, 0.1614]], "relaxed_in": "r²SCAN", "before_relaxation": {"source": "a calculated one from the Open Quantum Materials Database", "space_group": "Cc", "cell": {"a": 6.377, "b": 10.982, "c": 6.308, "beta": 109.54}, "sites": [["Ni", "4a", 0, 0.0837, 0], ["Ni", "4a", 0.0134, 0.2486, 0.5023], ["Ga", "4a", 0.0171, 0.4129, 0.012], ["S", "4a", 0.3735, 0.0892, 0.1189], ["S", "4a", 0.3772, 0.2584, 0.6341], ["S", "4a", 0.4017, 0.4171, 0.1328]]}}, "notes_on_the_results": {"notes": ["The states at the Fermi level are averaged over about 0.1 eV. Its bands overlap so little that this average may be what gives it most of them, so they and the Sommerfeld coefficient are only rough.", "Through its 4 S, each Ni shares corners with 7 Ni (Ni–S–Ni 103 to 117°) and 5 Ga. Through its 4 S, Ga shares corners with 10 Ni and 2 Ga (Ga–S–Ga 107°).", "The formation energy is relative to ferromagnetic fcc Ni, α-Ga and orthorhombic S₈.", "Any gap is under 0.05 eV, as the valence and conduction bands touch or nearly do.", "Its bands, in r²SCAN, touch or overlap only slightly, and that functional can close a real gap."]}, "run_times": {"relaxation_and_ground_state": ["The learned potential PET-OMat, first guess at the structure, which DFT may not use (12 atoms): 8 s on 4 vCPUs (AMD EPYC).", "r²SCAN single point, 12 runs: from 24 s (12 atoms, 180 k-points, light settings) to 2.3 min (12 atoms, 192 k-points, spin-polarised) on 4 vCPUs, summing to 17 min.", "r²SCAN single point, 6 runs (spin-polarised): from 15 s (12 atoms, 180 k-points, light settings) to 55 s (12 atoms, 8×8×8 k-mesh) on 16 vCPUs (AMD EPYC), summing to 3.1 min.", "r²SCAN single point (12 atoms, 8×8×8 k-mesh, spin-polarised): 5 s on one H100 GPU.", "r²SCAN relaxation, 3 runs (12 atoms): from 4 s (192 k-points, 7 steps) to 10 s (192 k-points, spin-polarised, 14 steps) on one H100 GPU, summing to 20 s.", "r²SCAN relaxation, 2 runs (12 atoms, 192 k-points, spin-polarised): 41 s (2 steps) and 68 s (6 steps) on 16 vCPUs (AMD EPYC).", "r²SCAN single point with band energies, 2 runs (12 atoms, 8×8×8 k-mesh, spin-polarised): 6 s (bands at 7 k-points) and 8 s (bands at 524 k-points) on one H100 GPU.", "r²SCAN single point with band energies, 2 runs (12 atoms, 8×8×8 k-mesh, spin-polarised): 61 s (bands at 15 k-points) and 66 s (bands at 150 k-points) on 16 vCPUs (AMD EPYC).", "Together these used 3.0 vCPU-hours and 38 s of an H100."]}}